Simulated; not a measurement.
{"formula": "Li4RhGeO6", "space_group": "C2", "property": "a calculation that gave no result", "of": {"calculation": "magnetocrystalline anisotropy", "settings": {"functional": "r2SCAN", "self-consistent": false}}, "method": {"name": "magnetocrystalline anisotropy, for the crystal as relaxed in r²SCAN", "program": "dft"}, "notes": ["The remaining notes are on the crystal's structure and ground state.", "r²SCAN can choose the wrong magnetic order, or give one to a crystal that really has none."], "caution": "The crystal's structure or ground state is in some doubt; see the notes after the results.", "structure": {"cell": {"a": 5.076, "b": 8.671, "c": 5.055, "beta": 110.15}, "sites": [["Li", "2a", 0, 0, 0], ["Li", "2a", 0, 0.3198, 0], ["Li", "2a", 0, 0.6478, 0], ["Li", "2b", 0, 0.1517, 0.5], ["Rh", "2b", 0, 0.485, 0.5], ["Ge", "2b", 0, 0.8233, 0.5], ["O", "4c", 0.2224, 0.6622, 0.7273], ["O", "4c", 0.2364, 0.8315, 0.2748], ["O", "4c", 0.2415, 0.9744, 0.7302]], "relaxed_in": "r²SCAN", "starting_structure": "a calculated one from the Open Quantum Materials Database"}, "ground_state": {"method": "r²SCAN", "program": "dft", "energy_above_hull_meV_per_atom": 2, "magnetic_order": "antiferromagnetic", "kind_of_order_is_decided_in_this_method": false}, "notes_on_the_results": {"notes": ["The anisotropy is not settled, since second variation couldn't be solved, and self-consistent runs alone aren't made for an order of so low a symmetry. The finest k-mesh has 75 points, with a smearing of 0.05 eV.", "The remaining notes are on the crystal's structure and ground state.", "The magnetic order is undecided, since the lowest states are too close to rank with confidence.", "The gap depends on the order: in r²SCAN and on the same k-points, another state, with a net moment of 1.0 μB per formula unit, has no gap.", "Without a U, the gap in r²SCAN of a compound with moments on an open d shell can be several times too narrow.", "The ground state leaves out spin–orbit coupling, which is strong on Rh, and can change or remove the moments, and with them the order and any gap."]}, "run_times": {"this_calculation": ["r²SCAN single point with force-theorem magnetic anisotropy, stopped by an error (24 atoms, 75 k-points, spin-polarised): 59 s on 16 vCPUs (Intel Xeon).", "r²SCAN single point (24 atoms, 75 k-points, spin-polarised): 24 s on 16 vCPUs (Intel Xeon).", "pymatgen, Ewald sums of magnetic dipoles: 1 s on 4 vCPUs (Intel Xeon).", "Together these used 22 vCPU-minutes."]}}